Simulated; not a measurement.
{"material": "amorphous Si₆₁Bi₃₉ oxide", "nominal_atomic_percent": {"Bi": 13.9, "O": 64.35, "Si": 21.75}, "how_its_cells_were_made": "The learned potential PET-MAD-S 1.6 cooled 6 melts of about 101 atoms (starting temperature 3800 to 4200 K) at 84 to 91 K/ps, with its pressure corrected to DFT's, to 45% of their starting temperature, and then to 300 K in a few ps. VASP, in r²SCAN+rVV10 without spin, then relaxed each glass's atoms and volume at 0 K. Springs kept the hot anions from pairing. So fast a quench leaves more disorder than a real glass has, and the composition may really crystallise or unmix.", "cell": "Number 3 of 6. One cell's values scatter about the glass's.", "atoms_in_the_cell": {"Bi": 14, "O": 65, "Si": 22}, "structure": {"method": "A learned potential's quench, last relaxed in r²SCAN+rVV10 by our DFT code.", "cubic_cell_side_angstrom": 11.571, "positions_angstrom": {"Bi": [[0.7, 9.96, 2.73], [1.14, 10.56, 10.72], [0.3, 5.47, 4.19], [2.37, 5.03, 1.15], [1.53, 6.69, 7.84], [6.23, 3.61, 0.31], [4.34, 0.25, 1.83], [4.71, 5.06, 5.56], [5.03, 11.4, 9.76], [6.45, 8.51, 3.8], [8.89, 10.85, 9.11], [5.89, 1.63, 6.86], [8.53, 3.73, 9.16], [9.67, 3.22, 1.01]], "O": [[9.44, 8.33, 1.57], [8.97, 7.35, 6.78], [2.15, 6.44, 4.71], [5.9, 7.26, 10.22], [6.52, 7.02, 7.74], [6.73, 5.23, 5.62], [6.9, 8.7, 5.77], [7.19, 4.39, 2.04], [11.07, 10.21, 0.99], [6.49, 1.01, 8.88], [3.77, 0.76, 8.3], [2.34, 10.23, 8.87], [6.67, 4.81, 9.36], [10.51, 1.0, 6.04], [9.28, 4.8, 6.0], [4.36, 5.81, 8.67], [7.51, 6.7, 3.5], [8.23, 1.63, 0.6], [8.42, 4.23, 11.28], [8.51, 10.72, 1.62], [2.58, 9.02, 4.62], [2.22, 11.57, 4.46], [2.71, 7.64, 2.41], [11.26, 7.24, 3.16], [4.8, 7.97, 0.89], [3.89, 1.13, 11.09], [7.89, 3.12, 4.43], [9.38, 1.25, 3.67], [11.44, 6.88, 0.53], [4.59, 3.63, 7.27], [3.53, 10.6, 6.46], [1.33, 0.43, 7.13], [3.59, 3.45, 9.75], [10.69, 10.74, 7.95], [4.97, 3.24, 4.54], [2.87, 2.26, 3.36], [4.98, 2.54, 1.91], [10.77, 2.98, 10.75], [0.73, 4.59, 2.37], [6.15, 11.51, 0.67], [4.62, 10.57, 3.91], [0.21, 8.76, 10.16], [9.41, 5.76, 1.91], [10.99, 10.81, 4.1], [2.44, 3.03, 0.53], [4.99, 5.38, 0.31], [7.81, 9.32, 8.17], [2.23, 4.73, 7.73], [2.27, 7.82, 11.47], [9.47, 5.46, 8.58], [11.02, 1.83, 8.38], [9.06, 9.63, 10.82], [11.02, 0.31, 10.46], [7.14, 6.81, 0.92], [7.37, 0.72, 5.5], [11.35, 6.19, 6.81], [3.65, 4.72, 2.82], [0.34, 1.79, 4.0], [1.53, 1.76, 9.99], [4.65, 7.37, 4.26], [3.15, 9.98, 1.1], [1.46, 0.36, 2.07], [0.97, 6.23, 9.81], [7.47, 3.12, 7.02], [7.01, 0.96, 2.88]], "Si": [[0.76, 7.43, 10.86], [11.47, 1.77, 9.95], [4.17, 3.22, 3.13], [11.29, 0.54, 7.37], [1.71, 1.18, 3.44], [9.75, 5.97, 7.08], [3.26, 8.39, 1.05], [3.34, 10.46, 4.86], [2.67, 11.28, 7.7], [3.06, 7.58, 4.01], [10.41, 7.06, 1.78], [5.94, 6.2, 8.98], [7.53, 0.43, 1.42], [7.86, 1.49, 4.2], [2.86, 2.36, 10.72], [7.76, 5.91, 2.14], [5.71, 6.82, 0.19], [3.67, 4.34, 8.4], [10.7, 0.78, 4.46], [7.58, 8.12, 7.12], [7.84, 4.07, 5.73], [9.51, 9.75, 0.78]]}}, "density": {"method": "The volume that VASP's r²SCAN+rVV10 gave after the learned potential's quench.", "known_error": "It was 4% from the measured density (root mean square) in 45 oxide glasses and dense films.", "g_per_cm3": 4.91}, "thermal_conductivity": {"method": "Calculated by the harmonic theory of Allen and Feldman, in r²SCAN+rVV10 without spin, by our plane-wave PAW DFT code. That relaxed the cell's atoms again at its volume, to 0.003 eV/Å, and found its force constants by perturbation theory, at 500 eV and Γ. They were interpolated to 4×4×4 wavevectors, with the long-ranged forces of the Born charges. A mode's diffusivity sums its couplings to the others by the heat flux, and we gave that sum's delta function a Gaussian's standard deviation of 1.3 meV, which is four spacings of the lower half of the modes. The modes have Bose–Einstein statistics, and the structure is frozen at every temperature. Anharmonicity, the long free paths of sound waves, any electrons' heat and a film's interfaces are left out.", "known_error": "It usually reads low, and it failed its check on films. For about 55 bulk oxide glasses at room temperature, it gave a median 0.8 of the measured value, and 0.65 to 1.1 for eight in ten. About a quarter of those were measured as diffusivities, which we multiplied by our own heat capacities. For 19 oxide and nitride films the median was 0.8 too, but that range was 0.5 to 1.6, and it predicted the changes between one laboratory's films no better than assuming none. In–Zn and In–Ga–Zn oxides read 0.45 to 0.75, and no oxide of Hf or Zr could be checked. Other temperatures are nearly unchecked, and the cold values can be much lower still, as Si₃N₄'s was at 100 K.", "at_300_k_w_per_m_k": 0.493, "along_x_y_and_z_at_300_k_w_per_m_k": [0.528, 0.424, 0.526], "by_temperature_w_per_m_k": {"100 K": 0.272, "150 K": 0.354, "200 K": 0.413, "250 K": 0.457, "300 K": 0.493, "400 K": 0.543, "500 K": 0.576, "600 K": 0.598}}, "dielectric_response": {"method": "Perturbation theory in r²SCAN+rVV10 by our DFT code, on a shifted 2×2×2 mesh, with the ions' part from the harmonic modes at Γ. One soft mode can dominate that part in a cell.", "known_error": "These weren't themselves checked against measurements. In 356 oxide cells both constants were a median 2% above those of a method in VASP, whose static constant erred by about 25% against measured oxides. That one was 1.6 to 1.8 times too high for five of nine films with much La or Zr, and only 0.4 to 0.6 of the four highest measured constants, those of Nb₂O₅, SrTa₂O₆, LaLuO₃ and a bismuth borate.", "electronic_dielectric_constant": 3.1, "static_dielectric_constant": 9.18, "mean_born_charges_e": {"Bi": 3.52, "O": -1.91, "Si": 3.4}}, "run_times": ["r²SCAN+rVV10 relaxation, perturbation theory with a field and Allen–Feldman sums in our DFT code (101 atoms): 584 s on 16 vCPUs (AMD EPYC)."]}